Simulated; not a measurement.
{"formula": "YbPuSi2O7", "space_group": "C2", "property": "magnetic ground state among collinear orders", "method": {"name": "r²SCAN", "program": "dft", "known_error": "On compounds of Ce, Yb and the actinides in our tests, it told rightly whether a magnet has a net moment or is an antiferromagnet in 29 of 41, and gave moments to 30 of 43 that have no magnetic order."}, "notes": ["The moments are spins alone, and a site's is that within a sphere whose radius is about 0.4 of its atom's shortest bond.", "The values with spin–orbit coupling rest on a further run, with no atom moved and the spins started along c. All the others leave it out. A small change in an actinide's spin doesn't show that the coupling matters little.", "r²SCAN binds trivalent Yb too weakly, by about 0.6 eV for each Yb atom beyond its usual error, and divalent YbCl₂ by 0.4, in our tests against measurement. It also puts Yb's filled 4f levels too high, which narrows the gap of a compound of divalent Yb or closes it.", "A partly filled 5f shell has several states in r²SCAN, and a calculation can end in one that is up to 0.1 eV per atom above the lowest, with another gap and another ranking of the magnetic orders.", "The moments on plutonium are the spins alone, without the orbital moment, which opposes the spin and is usually as large or larger. The real moments on plutonium, and their order, may be quite different, or they may vanish. With five 5f electrons plutonium's real moment is about 1 μB at most, and with six it is zero, so a larger spin here doesn't mean a larger real moment.", "r²SCAN can give a metal moments that are too large, or that the real one lacks, and can choose the wrong order."], "caution": "Some of these results are doubtful; see the notes after them.", "values": {"magnetic_order": "antiferromagnetic", "kind_of_order_is_decided_in_this_method": true, "net_moment_μB_per_formula_unit": 0.0, "site_moments_μB": {"Yb": [0.66, -0.66], "Pu": [4.11, -4.11]}, "with_spin_orbit": {"sizes_of_spin_moments_μB": {"Yb": 0.54, "Pu": 3.94}}, "without_it_on_the_same_k_points": {"sizes_of_spin_moments_μB": {"Yb": 0.66, "Pu": 4.11}}, "list_of_orders": [{"order": "the ground state's order (spins opposed in all of the Pu–Pu pairs at 4.74 Å, all at 5.70 Å and all of the Pu–Yb pairs at 3.52 Å)", "energy_meV_per_magnetic_atom": -1.3}, {"order": "parallel spins", "energy_meV_per_magnetic_atom": 0}, {"order": "spins opposed in none of the Pu–Pu pairs at 4.74 Å, half at 5.70 Å and all of the Pu–Yb pairs at 3.52 Å", "energy_meV_per_magnetic_atom": 0.9}]}, "structure": {"cell": {"a": 6.997, "b": 9.01, "c": 4.735, "beta": 100.96}, "sites": [["Yb", "2a", 0, 0, 0], ["Pu", "2a", 0, 0.6091, 0], ["Si", "4c", 0.2155, 0.3087, 0.4156], ["O", "2b", 0, 0.3274, 0.5], ["O", "4c", 0.1277, 0.8027, 0.2837], ["O", "4c", 0.2474, 0.4556, 0.2291], ["O", "4c", 0.2259, 0.1589, 0.2264]], "relaxed_in": "r²SCAN", "starting_structure": "a calculated one from the Alexandria database"}, "ground_state": {"method": "r²SCAN", "program": "dft", "energy_above_hull_meV_per_atom": 0}, "notes_on_the_results": {"notes": ["By their coarse meshes of k-points, the list's energies can be several meV off.", "The crystal's relaxation moved far from the starting structure.", "Pu spins are opposed in all of the Pu–Pu pairs at 4.74 Å and in all at 5.70 Å. Yb spins are opposed in all of the Yb–Yb pairs at 4.74 Å and in all at 5.70 Å.", "This is the lowest state found from 11 collinear starts. The list's distances and energies, per Yb or Pu atom, are from rougher runs with fewer k-points, on the structure relaxed from parallel spins. With the full k-points, and relaxed only where that promised a gain, this state lies 6.7 meV per Yb or Pu atom below parallel spins. Relaxing this order promised next to no gain, so its structure is the one to which the parallel start relaxed. The list leaves out further states, from +1.1 up.", "The ground state's Fermi level lies less than 0.1 eV above a gap of about 0.7 eV, with 2 electrons between them for every 22 atoms, and less than 0.1 eV below a gap of about 0.7 eV, with 2 holes between them for every 22 atoms. r²SCAN puts the filled 5f levels of plutonium too high and the empty ones too low, which can close a gap. Such salts are usually insulators, so the real crystal may well have a gap."]}}